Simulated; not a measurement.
{"formula": "Rb2AuNpO6", "space_group": "I4/mmm", "property": "orbital make-up of the electronic states", "method": {"name": "r²SCAN, with Löwdin's projections of the states", "program": "our DFT code", "known_error": "In our tests on 61 crystals, our DFT code and VASP agreed within 0.05 eV on a centre and 1 point on a share nine times in ten, but another choice of orbitals often changes a share by 10 to 60% of itself, and typically moves a centre by 0.1 eV, or by 0.3 for an early metal's d and 0.7 for a metal's p."}, "notes": ["Our DFT code projects the states on free atoms' orbitals, made orthogonal by Löwdin's method, and our own script averages over energy, so counts and shares are approximate.", "A shell's centre is the mean energy of the middle 80% of its filled states, over all its element's atoms, and its marks are the means around their 10% and 90% points. Its count includes its share of the bonds, so a formally empty shell has one too.", "What a shell has below the lowest energy that is counted, as in the 2s bands of N, O and F, is left out, so its count can be short.", "Energies are from the valence-band top, and states are counted down to −12 eV, or −17 for Rb 4p. A shell may have gaps between its marks, so its centre is a mean and needn't be a level. Weight in a distant band can pull a mark far out, and the centre too.", "In reality the 5f states of Np are much changed by spin–orbit coupling and by correlation, which are left out, so their figures are only a rough guide.", "The shares of the highest filled and the lowest empty state are means over any states that are degenerate with them. Those within 0.3 eV can differ, since a flatter band nearby can outweigh that state.", "The rest of the states lies in shells that aren't named, such as most elements' outer s, or in no orbital, as between the atoms. Most metals' empty p shells aren't projected on, so their neighbours' counts and shares take in part of that weight.", "The d shell of Np is wide enough to take in part of the neighbours' states, so its weight in the filled states can be too high.", "These states are calculated without spin–orbit coupling, which would split Au 5d and Rb 4p.", "The remaining notes are on the crystal's structure and ground state.", "Where empty 5f levels set the gap, that in r²SCAN can be far narrower than a hybrid functional's, and we haven't tested it against measurement.", "With spin–orbit coupling a gap in r²SCAN is usually too narrow, so it needn't be nearer the real one than the gap without."], "values": {"filled_shells": {"Rb 4p": {"electrons_per_atom": 6.0, "centre_eV": -9.44, "lower_mark_eV": -9.6, "upper_mark_eV": -9.2}, "Au 5d": {"electrons_per_atom": 8.7, "centre_eV": -4.08, "lower_mark_eV": -6.1, "upper_mark_eV": -0.9}, "Np 6d": {"electrons_per_atom": 1.8, "centre_eV": -3.89, "lower_mark_eV": -6.9, "upper_mark_eV": -2.3}, "Np 5f": {"electrons_per_atom": 3.6, "centre_eV": -2.63, "lower_mark_eV": -4.1, "upper_mark_eV": -1.0}, "O 2p": {"electrons_per_atom": 4.7, "centre_eV": -2.67, "lower_mark_eV": -5.2, "upper_mark_eV": -0.6}}, "shares_within_0.3_eV_of_the_valence_band_top_percent": {"O 2p": 72, "Au 5d": 19, "Np 5f": 4, "the rest": 4}, "shares_within_0.3_eV_of_the_conduction_band_bottom_percent": {"Np 5f": 100}, "shares_of_the_highest_filled_state_percent": {"O 2p": 73, "Au 5d": 26, "the rest": 1}, "shares_of_the_lowest_empty_state_percent": {"Np 5f": 100}}, "structure": {"cell": {"a": 5.761, "c": 9.951}, "sites": [["Rb", "4d", 0, 0.5, 0.25], ["Au", "2a", 0, 0, 0], ["Np", "2b", 0, 0, 0.5], ["O", "4e", 0, 0, 0.3143], ["O", "8h", 0.2426, 0.2426, 0]], "relaxed_in": "r²SCAN", "starting_structure": "a calculated one from the Alexandria database"}, "ground_state": {"method": "r²SCAN", "program": "our DFT code", "energy_above_hull_meV_per_atom": 21, "magnetic_order": "none"}, "notes_on_the_results": {"notes": ["The highest energy at which Rb 4p holds most of the states is −9.24 eV, and the next band begins 2.15 eV above that."]}, "run_times": {"this_property": ["Our DFT code, r²SCAN single point with density of states (10 atoms, 6×6×6 k-mesh, 11×11×11 k-mesh for the density of states): 19 s on 16 vCPUs (Intel Xeon)."]}}